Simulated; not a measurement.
{"series": "Ni adatoms on Cu(111), under strain", "what_changes": "the biaxial strain", "about": "These values are gathered from the members' own records, and the series may have further members that aren't given here. A pair of members is compared in the methods that have both. The methods disagree on it if two put it in opposite orders, each by more than any stated margin, and it's otherwise too close to tell if one is within that margin. Signs are counted likewise. A percentage is null where the mean size is within the margin. Agreement between methods doesn't show that they're right.", "quantities": [{"quantity": "barrier for hopping, in the easiest direction, in eV", "methods_and_checks": [{"for": ["3% of biaxial compression", "1.5% of biaxial compression", "1.5% of biaxial tension", "3% of biaxial tension"], "about": "Plane-wave PAW in the DFT code. Sites and paths were searched on a learned potential that was corrected to each member's first method, and were converged in every semilocal one, while any hybrid's values are single points. A barrier for hopping is the highest saddle on the lowest route that was found from the adatom's lowest site to a copy of it, less that site's energy. On flat faces, mostly of metals, r²SCAN+rVV10's barriers have a median error of 26% against 87 measurements, which misses our mark of 20%. No strained, capped, alloyed or partly covered metal was among them."}, {"for": ["no strain"], "about": "Plane-wave PAW in the DFT code. Sites and paths were searched on a learned potential that was corrected to each member's first method, and were converged in every semilocal one, while any hybrid's values are single points. A barrier for hopping is the highest saddle on the lowest route that was found from the adatom's lowest site to a copy of it, less that site's energy. On flat faces, mostly of metals, r²SCAN+rVV10's barriers have a median error of 26% against 87 measurements, which misses our mark of 20%."}], "members": [{"member": "3% of biaxial compression", "note": "Its own record lists a doubt.", "r²SCAN+rVV10": 0.037, "PBEsol": 0.033, "RPBE": 0.026}, {"member": "1.5% of biaxial compression", "note": "Its own record lists a doubt.", "r²SCAN+rVV10": 0.047, "PBEsol": 0.043, "RPBE": 0.035}, {"member": "no strain", "r²SCAN+rVV10": 0.054, "PBEsol": 0.05, "RPBE": 0.042}, {"member": "1.5% of biaxial tension", "r²SCAN+rVV10": 0.057, "PBEsol": 0.056, "RPBE": 0.046}, {"member": "3% of biaxial tension", "r²SCAN+rVV10": 0.058, "PBEsol": 0.058, "RPBE": 0.045}], "agreement": {"margin": 0.02, "all methods": {"on_each_member's_sign": {"agree": 5, "disagree": 0}, "on_each_pair's_order": {"agree": 0, "disagree": 0, "too_close_to_tell": 10}}, "PBEsol against r²SCAN+rVV10": {"on_each_member's_sign": {"agree": 5, "disagree": 0}, "on_each_pair's_order": {"agree": 1, "disagree": 0, "too_close_to_tell": 9}, "mean_difference": -0.0026, "mean_absolute_difference_as_percent_of_the_mean_size": 5.1, "mean_absolute_difference_in_changes_between_members_as_percent_of_their_mean_size": null}, "RPBE against r²SCAN+rVV10": {"on_each_member's_sign": {"agree": 5, "disagree": 0}, "on_each_pair's_order": {"agree": 0, "disagree": 0, "too_close_to_tell": 10}, "mean_difference": -0.0118, "mean_absolute_difference_as_percent_of_the_mean_size": 23.3, "mean_absolute_difference_in_changes_between_members_as_percent_of_their_mean_size": null}}}, {"quantity": "adsorption energy, in eV", "methods_and_checks": ["Plane-wave PAW in the DFT code. Sites and paths were searched on a learned potential that was corrected to each member's first method, and were converged in every semilocal one, while any hybrid's values are single points. An adsorption energy is from the clean slab and the free atom, and is negative where the atom binds. Against 26 measured adsorption energies of metal atoms, nearly all on metals, r²SCAN+rVV10's median error is 26% (0.53 eV; always guessing the measured median gives 15%), and it binds too strongly in 21. That misses our mark of 10%."], "members": [{"member": "3% of biaxial compression", "note": "Its own record lists a doubt.", "r²SCAN+rVV10": -3.138, "PBEsol": -3.661, "RPBE": -2.567}, {"member": "1.5% of biaxial compression", "note": "Its own record lists a doubt.", "r²SCAN+rVV10": -3.125, "PBEsol": -3.617, "RPBE": -2.565}, {"member": "no strain", "r²SCAN+rVV10": -3.138, "PBEsol": -3.609, "RPBE": -2.583}, {"member": "1.5% of biaxial tension", "r²SCAN+rVV10": -3.142, "PBEsol": -3.603, "RPBE": -2.556}, {"member": "3% of biaxial tension", "r²SCAN+rVV10": -3.104, "PBEsol": -3.582, "RPBE": -2.533}], "agreement": {"margin": 0.02, "all methods": {"on_each_member's_sign": {"agree": 5, "disagree": 0}, "on_each_pair's_order": {"agree": 4, "disagree": 0, "too_close_to_tell": 6}}, "PBEsol against r²SCAN+rVV10": {"on_each_member's_sign": {"agree": 5, "disagree": 0}, "on_each_pair's_order": {"agree": 4, "disagree": 0, "too_close_to_tell": 6}, "mean_difference": -0.485, "mean_absolute_difference_as_percent_of_the_mean_size": 15.5, "mean_absolute_difference_in_changes_between_members_as_percent_of_their_mean_size": null}, "RPBE against r²SCAN+rVV10": {"on_each_member's_sign": {"agree": 5, "disagree": 0}, "on_each_pair's_order": {"agree": 4, "disagree": 0, "too_close_to_tell": 6}, "mean_difference": 0.569, "mean_absolute_difference_as_percent_of_the_mean_size": 18.2, "mean_absolute_difference_in_changes_between_members_as_percent_of_their_mean_size": null}}}]}